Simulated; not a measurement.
{"formula": "MoCr5Si2", "space_group": "P-4m2", "property": "a calculation that gave no result", "of": {"calculation": "magnetocrystalline anisotropy", "settings": {"functional": "r2SCAN", "self-consistent": false}}, "method": {"name": "magnetocrystalline anisotropy, for the crystal as relaxed in r²SCAN", "program": "dft"}, "notes": ["The remaining notes are on the crystal's structure and ground state.", "r²SCAN puts the magnetic metals Cr, Fe and Co too low in energy beside many of their compounds, so one that has been made can seem unstable, most of all where that element is among its competing phases.", "r²SCAN can give a metal moments that are too large, or that the real one lacks, and can choose the wrong order."], "caution": "The crystal's structure or ground state is in some doubt; see the notes after the results.", "structure": {"cell": {"a": 4.583, "c": 4.637}, "sites": [["Mo", "1a", 0, 0, 0], ["Cr", "1d", 0, 0, 0.5], ["Cr", "4k", 0.253, 0.5, 0.2491], ["Si", "2g", 0, 0.5, 0.7394]], "relaxed_in": "r²SCAN", "starting_structure": "a calculated one from the Open Quantum Materials Database"}, "ground_state": {"method": "r²SCAN", "program": "dft", "energy_above_hull_meV_per_atom": 43, "magnetic_order": "antiferromagnetic"}, "notes_on_the_results": {"notes": ["The anisotropy is not settled, since spin–orbit coupling cants the spins or mixes the levels too strongly for second variation to hold. Second variation gives K = −2.52 MJ/m³, which isn't given as a value. Spin–orbit coupling is added to the collinear state by second variation. In r²SCAN the spin moments within atomic spheres are Cr2 ±1.43 μB. The finest k-mesh has 10,368 points, with 65 empty bands and a smearing of 0.1 eV.", "The remaining notes are on the crystal's structure and ground state.", "In its magnetic order, a distortion strains the crystal by up to 0.2%, which is averaged out in the structure that is given."]}, "run_times": {"this_calculation": ["r²SCAN single point with force-theorem magnetic anisotropy, 3 runs (8 atoms, 384 k-points, spin-polarised): from 63 s to 9.1 min (10,368-point k-mesh for the non-self-consistent bands) on 16 vCPUs (AMD EPYC), summing to 14 min.", "pymatgen, Ewald sums of magnetic dipoles: 1 s on 4 vCPUs (Intel Xeon).", "Together these used 3.7 vCPU-hours."]}}